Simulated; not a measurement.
{"formula": "Ag2Au5Al2", "space_group": "C2/m", "property": "plasma frequency and Fermi velocity", "method": {"name": "r²SCAN", "program": "The DFT code and BoltzTraP2 26.3.1", "known_error": "In our tests on 28 metals, its plasma frequencies missed the measured ones by 13% in the median and were mostly too high, most of all in the magnets Fe and FeSn, at 1.7 and 2.6 times the measured."}, "notes": ["BoltzTraP2 interpolated the bands from 2731 irreducible k-points. The sums over the Fermi surface are at 300 K, without spin–orbit coupling. The plasma frequency is Drude's, unscreened. All electrons are taken to have one mean free path λ, which isn't calculated. Correlations that make electrons heavier are left out."], "structure": {"cell": {"a": 13.959, "b": 4.32, "c": 5.481, "beta": 109.74}, "sites": [["Ag", "4i", 0.2115, 0, 0.3007], ["Au", "2a", 0, 0, 0], ["Au", "4i", 0.1604, 0, 0.7571], ["Au", "4i", 0.4213, 0, 0.6111], ["Al", "4i", 0.3869, 0, 0.0564]], "relaxed_in": "r²SCAN", "starting_structure": "a calculated one from the Alexandria database"}, "values": {"plasma_frequency_eV": 6.49, "rms_fermi_velocity_1e5_m_per_s": 10.2, "resistivity_times_mean_free_path_1e-16_ohm_m2": 12.7, "lowest_plasma_frequency_eV": 5.35, "highest_plasma_frequency_eV": 7.41, "resistivity_times_mean_free_path_along_best_axis_1e-16_ohm_m2": 10.4, "resistivity_times_mean_free_path_along_worst_axis_1e-16_ohm_m2": 16.9}, "ground_state": {"method": "r²SCAN", "program": "dft", "energy_above_hull_meV_per_atom": 32, "magnetic_order": "none"}, "notes_on_the_results": {"notes": ["The plasma frequency is 7.41 eV along b, 6.54 at 18° from c and 5.35 at 18° from the normal to the bc plane, with a root mean square of 6.49. On their own k-mesh, these sums have 0.27 states per eV and atom at the Fermi level.", "The resistivity times λ is 10.4 × 10⁻¹⁶ Ω m² along b, 12.2 at 15° from c and 16.9 at 15° from the normal to the bc plane, with a harmonic mean of 12.7."]}, "run_times": {"this_property": ["r²SCAN single point with band energies, 9 runs (9 atoms, 315 k-points): from 13 s (bands at 137 k-points) to 23 s (bands at 1,009 k-points) on 16 vCPUs (AMD EPYC), summing to 2.8 min.", "BoltzTraP2, band interpolation and Boltzmann transport, 4 runs (9 atoms, 5 bands): from 12 s (137 irreducible k-points) to 64 s (2,731 irreducible k-points) on 4 vCPUs (AMD EPYC), summing to 1.7 min.", "Together these used 51 vCPU-minutes."]}}